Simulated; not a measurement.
{"formula": "Y2Pa2Se7", "space_group": "Imm2", "property": "Bader charges", "method": {"name": "r²SCAN, with Bader's analysis of the density", "program": "our DFT code", "known_error": "In our tests on over 100 crystals, our DFT code's and VASP's mean charges of an element differed by 0.01 e in the median, and by about 0.3 e at most, in perchlorates, where our DFT code's match a calculation with all the electrons."}, "notes": ["Sites are numbered by element in the order of the structure's list, and are given only where an element's atoms differ by 0.05 e or more.", "A Bader charge is not an oxidation state: in a salt it's usually smaller, and in an alloy it also counts how the atoms share the space.", "Our own script averages the atoms' charges, and gives any maximum of the density on a bond between two like atoms of a non-metal or metalloid to those atoms.", "The values leave out spin–orbit coupling.", "The remaining notes are on the crystal's structure and ground state.", "Few compounds of Pa have been made, so a missing competing phase is likelier than usual.", "A partly filled 5f shell has several states in r²SCAN, and a calculation can end in one that is up to 0.1 eV per atom above the lowest, with another gap and another ranking of the magnetic orders.", "r²SCAN puts the filled 5f levels of protactinium too high and the empty ones too low, so the real gap may be much wider than r²SCAN's.", "The ground state's band edges weren't searched for again with spin–orbit coupling, so its gap with that may be too wide. The ground state's two gaps alone don't show whether spin–orbit coupling has inverted the bands.", "r²SCAN can choose the wrong magnetic order, or give one to a crystal that really has none."], "caution": "The crystal's structure or ground state is in some doubt; see the notes after the results.", "structure": {"cell": {"a": 4.052, "b": 14.731, "c": 9.052}, "sites": [["Y", "2a", 0, 0, 0], ["Y", "2b", 0, 0.5, 0.0371], ["Pa", "4d", 0, 0.2394, 0.2352], ["Se", "2a", 0, 0, 0.3129], ["Se", "4d", 0, 0.1107, 0.7221], ["Se", "4d", 0, 0.317, 0.937], ["Se", "4d", 0, 0.3597, 0.5432]], "relaxed_in": "r²SCAN", "starting_structure": "a calculated one from the Alexandria database"}, "values": {"mean_charges_e": {"Y": 1.94, "Pa": 2.1, "Se": -1.15}, "charges_of_unlike_sites_e": {"Se1": -1.19, "Se2": -1.2, "Se3": -1.05, "Se4": -1.19}, "mean_basin_volumes_Å3": {"Y": 15.2, "Pa": 20.4, "Se": 28.4}}, "ground_state": {"method": "r²SCAN", "program": "our DFT code", "energy_above_hull_meV_per_atom": 37, "magnetic_order": "antiferromagnetic"}, "notes_on_the_results": {"notes": ["The remaining notes are on the crystal's structure and ground state.", "The ground state's moments on protactinium are the spins alone, without the orbital moments that spin–orbit coupling brings. The real moments on protactinium, and their order, may be quite different, or they may vanish."]}, "run_times": {"this_property": ["Our DFT code, r²SCAN single point with Bader charges (22 atoms, 200 k-points, spin-polarised): 6.0 min on 16 vCPUs (Intel Xeon)."]}}